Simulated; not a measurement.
{"formula": "K3H2At3", "space_group": "P-1", "property": "effective masses", "method": {"name": "r²SCAN+rVV10 without spin–orbit coupling or phonons, as the bare bands' conductivity masses, averaged over each edge's carriers at 300 K", "program": "The DFT code and BoltzTraP2 26.3.1", "known_error": "Without spin–orbit coupling, masses in compounds of Tl, Pb, Bi, Po or At can be far off, and in our tests on two lead chalcogenides were about four times the measured ones or more."}, "notes": ["A carrier's mass is the harmonic mean over directions.", "The distance to the next band is the least at one k-point, among the states within 0.1 eV of the edge.", "Spin–orbit coupling on its heavy atoms can change the masses markedly.", "Coordinates of k are in the reciprocal axes of the conventional cell.", "The remaining notes are on the crystal's structure and ground state.", "The crystal's structure is within 0.1 Å of space group C2/m.", "Nearly all the compounds of At from which the hull is built are copies of like elements' compounds, so a missing competing phase is likelier than usual.", "Spin–orbit coupling, left out unless a result names it, is strong in At. In our r²SCAN tests it raised four astatides' formation energies by 0.2 eV per At atom, lowered KAtF₄'s by as much, and narrowed the astatides' gaps by up to 0.9 eV.", "The gap in r²SCAN+rVV10 is typically 20 to 30% too narrow, by our tests.", "With spin–orbit coupling a gap in r²SCAN+rVV10 is usually too narrow, so it needn't be nearer the real one than the gap without."], "structure": {"cell": {"a": 5.056, "b": 5.06, "c": 12.381, "alpha": 82.04, "beta": 82.53, "gamma": 89.51}, "sites": [["K", "1a", 0, 0, 0], ["K", "2i", 0.4045, 0.3981, 0.2919], ["H", "2i", 0.4497, 0.4509, 0.5164], ["At", "1e", 0.5, 0.5, 0], ["At", "2i", 0.0918, 0.0983, 0.7016]], "relaxed_in": "r²SCAN+rVV10", "starting_structure": "a guess, made by putting other elements into another crystal's structure, with its cell estimated from like compounds, by learned potentials and a fit to DFT's volumes"}, "values": {"electron_mass_mₑ": 0.44, "electron_masses_by_direction_mₑ": {"at 15° from [1−10]": 0.35, "at 29° from [110]": 0.36, "at 3° from [11−1]": 0.85}, "electron_density_of_states_mass_mₑ": 0.47, "effective_density_of_conduction_states_at_300_K_per_cm3": 8e+18, "conduction_bottom_at": "Γ", "distance_to_the_next_conduction_band_eV": 0.88, "hole_mass_mₑ": 2.1, "hole_masses_by_direction_mₑ": {"at 21° from [110]": 1.5, "at 3° from [1−10]": 2.5, "at 10° from c": 3.1}, "hole_density_of_states_mass_mₑ": 2.8, "effective_density_of_valence_states_at_300_K_per_cm3": 1.2e+20, "valence_top_at": "zone-boundary point k = (0, 0, 0.5)", "distance_to_the_next_valence_band_eV": 0.0}, "ground_state": {"method": "r²SCAN+rVV10", "program": "dft", "energy_above_hull_meV_per_atom": 36, "magnetic_order": "none"}, "run_times": {"this_property": ["r²SCAN+rVV10 single point with band energies, 5 runs (8 atoms, 32 k-points): from 18 s (bands at 85 k-points) to 27 s (bands at 320 k-points) on 16 vCPUs, summing to 1.9 min.", "BoltzTraP2, band interpolation and Boltzmann transport (8 atoms, 8 bands, 602 irreducible k-points): 10 s on 4 vCPUs (Intel Xeon).", "Together these used 31 vCPU-minutes."]}}